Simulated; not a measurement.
{"formula": "Cs3Re3S4I4", "space_group": "Fm-3m", "property": "refractive index and optical absorption", "method": {"name": "r²SCAN+rVV10 by independent particles, moved to HSE06's gap, without excitons, local fields, phonons or spin–orbit coupling", "program": "dft", "known_error": "In our tests on 54 crystals with direct gaps over 1.2 eV, it missed the refractive index measured below the gap by 3% on average, while Abbe numbers were about a quarter too high, and absorption near the edge was often only half the measured."}, "notes": ["If p, d or f levels of Re and I form a band edge, spin–orbit coupling mixes them, which can brighten a weak or forbidden transition, though not one that parity forbids.", "The onsets share the error of HSE06's gap. We have no test on such crystals, and in our tests on other compounds of early transition metals HSE06 was usually wider than the measured gap, mostly an edge of absorption, by 0.4 to 1.0 eV.", "The remaining notes are on the crystal's structure and ground state.", "The gap in r²SCAN+rVV10 is typically 20 to 30% too narrow, by our tests.", "With spin–orbit coupling a gap in r²SCAN+rVV10 is usually too narrow, so it needn't be nearer the real one than the gap without."], "caution": "Some of these results are doubtful; see the notes after them.", "structure": {"cell": {"a": 15.795}, "sites": [["Cs", "24d", 0, 0.25, 0.25], ["Re", "24e", 0.1159, 0, 0], ["S", "32f", 0.1076, 0.1076, 0.1076], ["I", "8c", 0.25, 0.25, 0.25], ["I", "24e", 0.2928, 0, 0]], "relaxed_in": "r²SCAN+rVV10", "starting_structure": "a measured one from the Crystallography Open Database"}, "values": {"refractive_index_at_long_wavelengths": 2.26, "electronic_permittivity": 5.09, "refractive_index_at_589_nm": 2.39, "abbe_number": 11, "onset_of_direct_absorption_at_1_per_μm_eV": 3.46, "onset_above_band_gap_eV": 0.18, "onset_of_direct_absorption_at_10_per_μm_eV": 3.66, "direct_absorption_at_589_nm_per_μm": 0, "efficiency_of_an_ideal_solar_cell_0.5_μm_thick_by_direct_absorption_percent": 1.7}, "ground_state": {"method": "r²SCAN+rVV10", "program": "dft", "energy_above_hull_meV_per_atom": 0, "magnetic_order": "none"}, "notes_on_the_results": {"notes": ["Every transition is moved up by 0.58 eV, which makes the least direct gap 3.31 eV, as in HSE06. The band gap in HSE06 is 3.28 eV, and without phonons nothing is absorbed between the two.", "The transition across r²SCAN+rVV10's least direct gap, at L, is weak: its Kane energy 2|p|²/m is 0.05 eV, as a mean over polarisations. That is summed over the 4 transitions within about 0.03 eV of the lowest. The first transition at that point whose mean Kane energy is 1 eV or more lies 0.38 eV higher.", "Up to 10 eV, the mean ε₂, smoothed by 0.1 eV, has 6 peaks, of which the lowest in energy and the most prominent are 8.1 at 4.0 eV, 5.7 at 4.7 eV, 9.2 at 6.0 eV and 6.6 at 7.0 eV.", "Spin–orbit coupling, which is left out, narrows the least direct gap by 0.35 eV, and may move the onsets by as much. A solar cell's efficiency could be far from this one.", "The remaining notes are on the crystal's structure and ground state.", "The ground state's band edges weren't searched for again with spin–orbit coupling, so its gap with that may be too wide."]}, "run_times": {"this_property": ["HSE06 single point with band energies (28 atoms, 2×2×2 k-mesh, bands at 1 k-point): 21 s on 32 vCPUs (AMD EPYC).", "r²SCAN+rVV10 single point with independent-particle optics (28 atoms, 16 k-points, 361 bands, k·p interpolation between the k-points): 1.8 min on 4 vCPUs (AMD EPYC).", "r²SCAN+rVV10 single point with independent-particle optics (28 atoms, 16 k-points, 1 k-point for the optics, 97 empty bands): 70 s on 4 vCPUs (AMD EPYC).", "Together these used 23 vCPU-minutes."]}}